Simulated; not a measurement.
{"formula": "ScNbGa", "space_group": "P4/nmm", "property": "electric field gradients and quadrupole couplings", "method": {"name": "r²SCAN", "program": "dft", "known_error": "In our tests on 74 crystals, 83 quadrupole couplings of various elements lay typically 10% from the measured ones, and within 25% four times in five, though small ones can be far off."}, "notes": ["The gradients are for atoms at rest. Vzz is the tensor's principal value of largest size. A coupling is the size of eQVzz/h, for the isotope's tabulated quadrupole moment Q (Stone, IAEA, INDC(NDS)-0833, 2021)."], "caution": "Some of these results are doubtful; see the notes after them.", "structure": {"origin_choice": 2, "cell": {"a": 3.92, "c": 7.566}, "sites": [["Sc", "2c", 0.25, 0.25, 0.3437], ["Nb", "2a", 0.75, 0.25, 0], ["Ga", "2c", 0.25, 0.25, 0.7326]], "relaxed_in": "r²SCAN", "starting_structure": "a calculated one from the Open Quantum Materials Database"}, "values": {"sites": {"Sc": {"Vzz_1e21_V_per_m2": -1.88, "asymmetry": 0.0, "isotope": "45Sc", "quadrupole_coupling_size_MHz": 10.0, "highest_NQR_line_MHz": 2.14}, "Nb": {"Vzz_1e21_V_per_m2": -3.12, "asymmetry": 0.0, "isotope": "93Nb", "quadrupole_coupling_size_MHz": 24.1, "highest_NQR_line_MHz": 4.02}, "Ga": {"Vzz_1e21_V_per_m2": -3.5, "asymmetry": 0.0, "Vzz_axis": "along c (towards a neighbouring Sc)", "isotope": "69Ga", "quadrupole_coupling_size_MHz": 14.5, "highest_NQR_line_MHz": 7.24}}}, "ground_state": {"method": "r²SCAN", "program": "dft", "energy_above_hull_meV_per_atom": 0, "magnetic_order": "none"}, "notes_on_the_results": {"notes": ["By Löwdin's projections, Ga's p orbital along the axis of Vzz holds 1.02 electrons, and the two across it 0.89 each on average. These counts move charge from anions to cations, so they compare only between sites with like neighbours, and to about 0.03 electron. In our tests an imbalance of under 0.2 electron followed the gradient poorly.", "At Sc and Nb, a coarser mesh of k-points may change the gradient by up to a quarter, or by 0.04 × 10²¹ V/m² where it is small."]}, "run_times": {"this_property": ["r²SCAN single point with electric field gradients (6 atoms, 3,388 k-points): 10 s on 16 vCPUs (AMD EPYC).", "r²SCAN single point with electric field gradients (6 atoms, 1,536 k-points): 19 s on 4 vCPUs (AMD EPYC).", "r²SCAN single point (6 atoms, 810 k-points): 13 s on 4 vCPUs (AMD EPYC).", "Together these used 4.8 vCPU-minutes."]}}